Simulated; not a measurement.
{"formula": "In6TeO12", "space_group": "R-3", "property": "point defect", "of": {"defect": "interstitial In"}, "method": {"name": "HSE06 supercell at one k-point, with the atoms held where r²SCAN left them after a search in PBEsol, and corrected for its size", "program": "VASP 6.6.1, with our DFT code for the band gap and the permittivities, and pydefect 0.10.1 for the correction", "known_error": "This sort of defect wasn't checked systematically, but donors' levels deeper than 0.1 eV were 0.3 eV from measured ones on average, and anion vacancies' 0.5 eV."}, "notes": ["Charges from +3 to +1 were calculated, in a supercell of 76 atoms whose images lie 9.5 Å apart. There, at one mean-value k-point, away from Γ, VASP relaxed seven defect structures with PBEsol, and then, with r²SCAN, the best at each charge that the defect held. A relaxation stops, often at its first step in the second functional, once it is predicted to gain under 4 meV more in the first or 8 meV in the second, and that gain is counted. One that runs out of steps may have up to 50 meV left. The size correction (after Kumagai and Oba) uses a static permittivity of 14.0 to 15.0 by axis.", "Only its likeliest places were calculated, so a lower one may have been missed. Only the nearest neighbours are listed, so longer bonds may be left out.", "The remaining notes are on the crystal's structure and ground state.", "The gap of an oxide of Zn, Cd, In or tetravalent Sn in r²SCAN is often half the real one."], "caution": "Some of these results are doubtful; see the notes after them.", "values": {"host_band_gap_eV": 2.87, "stable_charges": [3, 2, 1, 0], "further_charges_may_be_stable": true, "transition_levels": [{"charges": "+3/+2", "above_valence_band_eV": 2.75, "below_conduction_band_eV": 0.12, "kind": "shallow donor"}, {"charges": "+2/+1", "above_valence_band_eV": 2.81, "below_conduction_band_eV": 0.06, "kind": "shallow donor"}, {"charges": "+1/0", "above_valence_band_eV": 2.86, "below_conduction_band_eV": 0.01, "kind": "shallow donor"}]}, "structure": {"cell": {"a": 9.479, "c": 9.016}, "sites": [["In", "18f", 0.0361, 0.2507, 0.6447], ["Te", "3a", 0, 0, 0], ["O", "18f", 0.0221, 0.2207, 0.3962], ["O", "18f", 0.0272, 0.1839, 0.8842]], "relaxed_in": "r²SCAN", "starting_structure": "a calculated one from the Materials Project"}, "ground_state": {"method": "r²SCAN", "program": "our DFT code", "energy_above_hull_meV_per_atom": 4, "magnetic_order": "none"}, "notes_on_the_results": {"notes": ["VASP then ran HSE06 on two of the defect's structures and on the perfect cell, with the atoms held. Those are the states that were stable in r²SCAN or might become so, and the hybrid hasn't tested any other charge. The valence-band top is the perfect cell's highest level, moved by r²SCAN's step from its k-point to the true top, and the gap of 2.9 eV is HSE06's by our DFT code. These values leave out spin–orbit coupling, which hardly changes the ground state's gap.", "As the Fermi level rises through the gap, the defect's charge goes from +3 to +2, then +1, then 0. (+3/+2) is shallow: no deeper state of its electron was found, and a hydrogen-like model with a calculated band mass of 0.22 free-electron masses binds it by roughly 0.12 eV. (+2/+1) is shallow: no deeper state of its electron was found, and a hydrogen-like model with a calculated band mass of 0.22 free-electron masses binds it by roughly 0.055 eV. (+1/0) is shallow: no supercell had that charge, and a hydrogen-like model with a calculated band mass of 0.22 free-electron masses binds it by roughly 0.014 eV. No negative state was found to be stable in the gap.", "Counting from the valence-band top, the study from r²SCAN's energies, in the same gap, has (+3/+2) shallow, about 0.12 eV from the conduction-band bottom by a hydrogen-like model; (+2/+1) shallow, about 0.055 eV from the conduction-band bottom by a hydrogen-like model; (+1/0) shallow, about 0.014 eV from the conduction-band bottom by a hydrogen-like model.", "At a charge of +3, it has 6 O at 2.13 Å.", "No run was made at a charge of 0, so a deeper state there isn't ruled out. No run was made at a negative charge, since the search stops where PBEsol shows no level of the defect's own for more electrons, so such a state isn't ruled out.", "A shallow level's depth isn't the hybrid's own, since the model takes its mass and permittivity from the study in r²SCAN. HSE06 often makes so wide a gap too narrow, by a few tenths of an eV or, in the widest, by over 2 eV, so levels may lie further from one edge or both than is given, and one just inside the true gap may be missed."]}, "run_times": {"this_property": ["Our DFT code, HSE06 single point with band energies (19 atoms, 54 k-points, bands at 2 k-points): 71 s on 16 vCPUs (AMD EPYC).", "Our DFT code, r²SCAN single point with band energies (19 atoms, 100 k-points, bands at 4 k-points): 13 s on 4 vCPUs (AMD EPYC).", "Our DFT code, r²SCAN DFPT Γ-point phonons, permittivity and Born charges with their ground state (19 atoms, 81 k-points, further k-points of its own for the field's response): 58 s on 16 vCPUs (AMD EPYC).", "pydefect, finite-size charge corrections, 12 runs: 2 to 3 s each on 4 vCPUs (AMD EPYC), summing to 30 s.", "Its runs, timed or not, include those on the perfect crystal, and the semilocal search for the defect's structures."]}}